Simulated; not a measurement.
{"formula": "Ce3Rh4Si4", "space_group": "Immm", "property": "surface energy and work function", "of": {"face": "(1 0 0)", "termination": "Ce3Rh4Si4, with Ce3Rh4Si4 at 2.02 Å beneath it as cut"}, "method": {"name": "r²SCAN on a slab", "program": "dft"}, "notes": ["The cut breaks 19.6 Ce–Si (3.10 to 3.19 Å), 15.7 Ce–Rh (3.10 to 3.28 Å), 3.9 Rh–Rh (2.90 Å) and 3.9 Rh–Si (2.38 Å) bonds per nm², for the two new faces together.", "The slab is bare and stoichiometric. A learned potential (PET-OMat) chose its cut and starting positions, from which r²SCAN relaxed it.", "The remaining notes are on the crystal's structure and ground state.", "r²SCAN leaves the 4f electron of trivalent Ce at the Fermi level, which can make an insulator a metal. A partly filled 4f shell has several states in r²SCAN, and a calculation can end in one that is up to 0.1 eV per atom above the lowest.", "r²SCAN can give a metal moments that are too large, or that the real one lacks, and can choose the wrong order."], "caution": "Some of these results are doubtful; see the notes after them.", "values": {"surface_energy_J_per_m2": null, "work_function_eV": null}, "structure": {"cell": {"a": 4.046, "b": 4.165, "c": 24.442}, "sites": [["Ce", "2a", 0, 0, 0], ["Ce", "4j", 0.5, 0, 0.3557], ["Rh", "4i", 0, 0, 0.2499], ["Rh", "4j", 0.5, 0, 0.0995], ["Si", "4i", 0, 0, 0.4516], ["Si", "4j", 0.5, 0, 0.1986]], "relaxed_in": "r²SCAN", "starting_structure": "a calculated one from the Materials Project", "slab": {"atoms": 66, "thickness_A": 12.1, "surface_cell": {"a": 4.17, "b": 24.44, "gamma": 90.0}}}, "ground_state": {"method": "r²SCAN", "program": "dft", "energy_above_hull_meV_per_atom": 3, "magnetic_order": "ferromagnetic", "kind_of_order_is_decided_in_this_method": false}, "notes_on_the_results": {"notes": ["Those differ slightly, which adds to the error of any difference between the runs, and can by itself fail a check.", "The slab, or the cell that it's set against, may not have kept the crystal's state of spins and orbitals. So its figures are unreliable, and none is given as a value.", "The remaining notes are on the crystal's structure and ground state.", "The magnetic order is undecided, since the lowest states are too close to rank with confidence."], "on_the_method": {"known_error": "None applies, since it gives no value."}}, "run_times": {"this_property": ["The learned potential PET-OMat, first guess at the structure, which DFT may not use (11 atoms): 8 s on 4 vCPUs (AMD EPYC).", "The learned potential PET-OMat, screening and relaxations of candidate slabs, 3 runs (at most 96 atoms): from 26 s (1 face) to 4.2 min (15 faces) on 16 vCPUs, summing to 5.1 min.", "r²SCAN relaxation in a fixed cell (44 atoms, 18 k-points, spin-polarised, cell with vacuum, 7 steps): 3.2 min on 16 vCPUs (AMD EPYC).", "r²SCAN single point, 3 runs (spin-polarised): from 3.2 min (44 atoms, 39 k-points, cell with vacuum) to 9.4 min (11 atoms, 1,287 k-points) on 16 vCPUs (AMD EPYC), summing to 21 min.", "r²SCAN relaxation in a fixed cell, stopped by an error (55 atoms, 18 k-points, spin-polarised, cell with vacuum): 33 min on 16 vCPUs (AMD EPYC).", "r²SCAN relaxation in a fixed cell, out of memory, 2 runs (18 k-points, spin-polarised, cell with vacuum): 3 s (55 atoms) and 5 s (66 atoms) on 32 vCPUs.", "r²SCAN relaxation in a fixed cell, with its SCF unconverged, 2 runs (18 k-points, spin-polarised, cell with vacuum): 43 min (66 atoms) and 51 min (55 atoms) on 16 vCPUs (AMD EPYC).", "r²SCAN relaxation in a fixed cell (66 atoms, 18 k-points, spin-polarised, cell with vacuum, 6 steps): 2.1 h on 16 vCPUs (AMD EPYC).", "r²SCAN single point, with its SCF unconverged (66 atoms, 39 k-points, spin-polarised, cell with vacuum): 38 min on 32 vCPUs (AMD EPYC).", "r²SCAN single point (66 atoms, 39 k-points, spin-polarised, cell with vacuum): 3.8 h on 32 vCPUs (Intel Xeon).", "Together these used 216 vCPU-hours.", "These runs were for 3 cuts of its faces together."]}}